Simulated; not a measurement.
{"material": "ZrGa₂ on Si(001)", "family": "metallic compounds on silicon and germanium", "design": {"semiconductor": "Si", "face": "(001)", "contact": "ZrGa2"}, "name": "ZrGa₂ on Si(001)", "semiconductor": "Si", "semiconductor_face": "(001)", "contact": "ZrGa2", "contact_structure": "relaxed from COD 1522709", "contact_space_group": "Cmmm", "spin": "none, so any magnetic order is left out", "terminating_element": null, "segregated_element": null, "method": "Periodic cells of alternating semiconductor and contact, each with two interfaces and its own orientation of the contact, which takes the strain. The learned potential PET-MAD chose each cell's endings and arrangement. Our DFT code then relaxed all but the semiconductor's middle in r²SCAN (PAW, 480 eV). A barrier joins r²SCAN's Fermi level to the bulk's HSE06 band edges through the electrostatic potential in that middle, with spin–orbit coupling in the valence edge. It and the interface energy are means of the cell's two interfaces. The interface energy is against the bulk semiconductor and the strained contact, whose strain energy is the learned potential's, at the chemical potentials given, which are in the middle of any range that is left free, and against the pure element for any added atoms. That with no reservoir has each cell at the potentials that favour it least, of those that the two crystals allow. A relaxation has settled once its forces are under 0.12 eV/Å and the next step promises under 0.03 eV, or once they are under 0.35 eV/Å and two steps have gained under 0.03 eV.", "check_against_measurements": {"summary": "This method failed its comparison with measurements on such contacts. Against published barriers of 12 compound contacts on Si and Ge, half of them sputtered nitrides and most with one reading, it was 0.30 eV off (root mean square). The difference between two contacts was 0.36 eV off, which is worse than the 0.26 eV of predicting none, and had the right sign in only 7 of 18 pairs that differ by 0.2 eV or more. Three of the nitrides, including the worst miss, had an amorphous layer at the interface, which the calculation lacks, but it fails without them too. SiGe and interface energies are unchecked. So these values are this method's, and aren't known to be a real contact's.", "properties": {}}, "notes": ["every interface is clean and at 0 K; the search lets the outer 3 to 4 Å of each crystal mix, which for a reactive metal can take up most or all of the contact, as that may be only 11 Å thick", "the search is short and can miss the lowest arrangement, and the barriers have no image lowering or band bending", "the k-mesh is shifted to leave out the zone's centre, so states at a band's very edge aren't sampled; a negative barrier means that the Fermi level lies in the band, and its size is rough", "VASP supplied the band edges' small steps from the k-mesh to the true extrema, and the spin–orbit shift"], "caution": "Some of these results are doubtful; see the notes after them.", "electron_barrier_eV": 0.31, "hole_barrier_eV": 0.8, "hse06_band_gap_eV": 1.12, "interface_energy_J_per_m2": 0.95, "interface_energy_with_no_reservoir_J_per_m2": 1.65, "values_are": "means over the cells", "cells_without_a_result": 0, "barrier_standard_error_eV": 0.07, "barrier_standard_error_is": "from the 0.14 eV by which such a contact's cells usually scatter", "chemical_potentials_against_the_elements_eV": {"Si": 0.0, "Zr": -0.93, "Ga": -0.46}, "cells": [{"contact_face": "(010)", "contact_strains_percent": [-3.5, -6.8], "area_angstrom2": 59.2, "formula": "Ga40Si64Zr26", "electron_barrier_eV": 0.23, "hole_barrier_eV": 0.88, "interface_energy_J_per_m2": 0.73, "rough_electron_barriers_at_the_semiconductors_upper_and_lower_faces_from_the_field_in_its_middle_eV": [0.49, -0.03], "k_mesh": [4, 4, 1], "largest_force_eV_per_angstrom": 0.091, "relaxation_settled": true, "thickest_mixed_layer_angstrom": 2.0, "contact_atoms": 66, "contact_atoms_over_3.6_angstrom_from_the_semiconductors": 48, "structure_from_the_learned_potential": {"lattice_angstrom": [[7.693, 0.0, 0.0], [0.0, 7.693, 0.0], [1.923, 2.757, 41.162]], "species": ["Ga", "Ga", "Zr", "Zr", "Zr", "Zr", "Ga", "Ga", "Ga", "Ga", "Ga", "Ga", "Zr", "Zr", "Zr", "Zr", "Si", "Si", "Si", "Si", "Si", "Si", "Si", "Si", "Si", "Si", "Si", "Si", "Si", "Si", "Si", "Si", "Si", "Si", "Si", "Si", "Si", "Si", "Si", "Si", "Si", "Si", "Si", "Si", "Si", "Si", "Si", "Si", "Si", "Si", "Si", "Si", "Si", "Si", "Si", "Si", "Si", "Si", "Si", "Si", "Si", "Si", "Si", "Si", "Si", "Si", "Si", "Si", "Si", "Si", "Si", "Si", "Zr", "Zr", "Si", "Si", "Si", "Si", "Si", "Si", "Si", "Si", "Zr", "Zr", "Zr", "Zr", "Ga", "Ga", "Ga", "Ga", "Ga", "Ga", "Zr", "Zr", "Zr", "Zr", "Ga", "Ga", "Ga", "Ga", "Ga", "Ga", "Ga", "Ga", "Ga", "Ga", "Zr", "Zr", "Zr", "Zr", "Ga", "Ga", "Ga", "Ga", "Ga", "Ga", "Ga", "Ga", "Zr", "Zr", "Zr", "Zr", "Ga", "Ga", "Ga", "Ga", "Ga", "Ga", "Ga", "Ga"], "cartesian_positions_angstrom": [[1.923, 5.759, -14.683], [1.923, 1.912, -14.687], [3.902, 3.836, -14.669], [3.902, 7.682, -14.669], [7.636, 3.834, -14.669], [7.636, 7.682, -14.668], [5.769, 1.914, -13.722], [5.77, 5.76, -13.723], [3.558, 5.762, -12.591], [3.556, 1.916, -12.591], [0.292, 5.76, -12.592], [0.292, 1.914, -12.593], [5.768, 7.683, -11.499], [5.768, 3.837, -11.499], [1.925, 7.684, -11.274], [1.925, 3.838, -11.274], [3.907, 5.761, -10.214], [3.907, 1.915, -10.215], [7.647, 5.763, -10.216], [7.647, 1.916, -10.216], [1.932, 5.77, -8.879], [1.932, 1.923, -8.879], [5.779, 5.773, -8.806], [5.779, 1.926, -8.806], [1.927, 3.847, -7.492], [1.927, 7.694, -7.492], [5.77, 0.004, -7.449], [5.77, 3.85, -7.449], [3.842, 3.847, -6.119], [3.842, 0.0, -6.119], [0.007, 3.847, -6.122], [0.007, 0.0, -6.122], [3.846, 5.77, -4.76], [3.846, 1.923, -4.76], [0.0, 5.77, -4.76], [0.0, 1.923, -4.76], [5.77, 1.923, -3.4], [5.77, 5.77, -3.4], [1.923, 1.923, -3.4], [1.923, 5.77, -3.4], [5.77, 3.846, -2.04], [5.77, 7.693, -2.04], [1.923, 3.846, -2.04], [1.923, 7.693, -2.04], [0.0, 0.0, -0.68], [0.0, 3.846, -0.68], [3.846, 0.0, -0.68], [3.846, 3.846, -0.68], [0.0, 1.923, 0.68], [0.0, 5.77, 0.68], [3.846, 1.923, 0.68], [3.846, 5.77, 0.68], [1.923, 5.77, 2.04], [1.923, 1.923, 2.04], [5.77, 5.77, 2.04], [5.77, 1.923, 2.04], [1.923, 7.693, 3.4], [1.923, 3.846, 3.4], [5.77, 7.693, 3.4], [5.77, 3.846, 3.4], [3.846, 3.846, 4.76], [3.846, 0.0, 4.76], [0.0, 3.846, 4.76], [0.0, 0.0, 4.76], [3.849, 5.793, 6.109], [3.851, 1.89, 6.191], [7.687, 5.793, 6.109], [7.684, 1.89, 6.191], [1.922, 6.287, 7.355], [5.768, 6.251, 7.382], [1.921, 1.045, 7.379], [5.767, 1.013, 7.403], [3.808, 2.572, 8.957], [0.029, 2.572, 8.958], [1.92, 4.755, 9.185], [5.767, 4.775, 9.296], [5.764, 0.775, 9.765], [1.913, 0.738, 9.755], [3.777, 4.734, 10.697], [0.058, 4.735, 10.697], [3.81, 0.769, 11.048], [0.023, 0.771, 11.057], [5.763, 6.55, 11.788], [5.761, 2.763, 11.817], [1.915, 6.567, 11.914], [1.912, 2.719, 12.005], [4.075, 4.653, 13.145], [7.443, 4.651, 13.146], [4.337, 0.838, 13.38], [7.165, 0.834, 13.386], [1.909, 0.807, 14.188], [1.913, 4.672, 14.357], [3.765, 6.586, 15.291], [0.061, 6.584, 15.292], [0.059, 2.751, 15.306], [3.768, 2.754, 15.306], [5.76, 4.672, 15.255], [5.757, 0.82, 15.585], [5.759, 2.776, 17.422], [5.759, 6.57, 17.42], [1.914, 2.76, 17.394], [1.914, 6.587, 17.393], [7.764, 0.822, 17.432], [7.711, 4.672, 17.394], [3.755, 0.822, 17.434], [3.81, 4.673, 17.396], [7.685, 2.757, 19.457], [7.686, 6.581, 19.457], [3.836, 2.757, 19.461], [3.836, 6.582, 19.461], [5.764, 0.823, 20.031], [5.764, 4.669, 20.078], [1.911, 0.824, 20.04], [1.911, 4.669, 20.056], [7.686, 0.822, 21.794], [7.69, 4.668, 21.82], [3.839, 0.822, 21.777], [3.834, 4.668, 21.804], [5.76, 2.74, 22.372], [5.76, 6.598, 22.371], [1.92, 2.739, 22.378], [1.92, 6.598, 22.377], [3.844, 2.748, 24.414], [3.844, 6.596, 24.413], [7.689, 2.751, 24.418], [7.689, 6.598, 24.418], [5.807, 0.824, 24.409], [5.807, 4.671, 24.407], [1.882, 0.824, 24.412], [1.882, 4.67, 24.408]]}, "structure_relaxed_in_r2scan": {"lattice_angstrom": [[7.693, 0.0, 0.0], [0.0, 7.693, 0.0], [1.92, 2.597, 40.736]], "species": ["Ga", "Ga", "Zr", "Zr", "Zr", "Zr", "Ga", "Ga", "Ga", "Ga", "Ga", "Ga", "Zr", "Zr", "Zr", "Zr", "Si", "Si", "Si", "Si", "Si", "Si", "Si", "Si", "Si", "Si", "Si", "Si", "Si", "Si", "Si", "Si", "Si", "Si", "Si", "Si", "Si", "Si", "Si", "Si", "Si", "Si", "Si", "Si", "Si", "Si", "Si", "Si", "Si", "Si", "Si", "Si", "Si", "Si", "Si", "Si", "Si", "Si", "Si", "Si", "Si", "Si", "Si", "Si", "Si", "Si", "Si", "Si", "Si", "Si", "Si", "Si", "Zr", "Zr", "Si", "Si", "Si", "Si", "Si", "Si", "Si", "Si", "Zr", "Zr", "Zr", "Zr", "Ga", "Ga", "Ga", "Ga", "Ga", "Ga", "Zr", "Zr", "Zr", "Zr", "Ga", "Ga", "Ga", "Ga", "Ga", "Ga", "Ga", "Ga", "Ga", "Ga", "Zr", "Zr", "Zr", "Zr", "Ga", "Ga", "Ga", "Ga", "Ga", "Ga", "Ga", "Ga", "Zr", "Zr", "Zr", "Zr", "Ga", "Ga", "Ga", "Ga", "Ga", "Ga", "Ga", "Ga"], "cartesian_positions_angstrom": [[1.923, 5.771, -14.584], [1.923, 1.922, -14.592], [3.901, 3.848, -14.656], [3.9, 7.692, -14.66], [7.638, 3.848, -14.654], [7.639, 7.691, -14.657], [5.77, 1.922, -13.798], [5.77, 5.771, -13.789], [3.607, 5.769, -12.588], [3.605, 1.924, -12.592], [0.24, 5.769, -12.587], [0.242, 1.923, -12.591], [5.77, 7.694, -11.449], [5.769, 3.844, -11.45], [1.925, 7.693, -11.222], [1.923, 3.846, -11.223], [3.886, 5.77, -10.232], [3.887, 1.923, -10.236], [7.653, 5.77, -10.231], [7.654, 1.923, -10.235], [1.923, 5.77, -8.889], [1.924, 1.923, -8.892], [5.769, 5.774, -8.835], [5.77, 1.921, -8.836], [1.923, 3.846, -7.501], [1.923, 7.694, -7.5], [5.77, 0.001, -7.469], [5.769, 3.847, -7.475], [3.845, 3.846, -6.13], [3.844, 0.0, -6.128], [0.001, 3.846, -6.13], [0.001, 0.0, -6.128], [3.846, 5.77, -4.76], [3.846, 1.923, -4.76], [0.0, 5.77, -4.76], [0.0, 1.923, -4.76], [5.77, 1.923, -3.4], [5.77, 5.77, -3.4], [1.923, 1.923, -3.4], [1.923, 5.77, -3.4], [5.77, 3.846, -2.04], [5.77, 7.693, -2.04], [1.923, 3.846, -2.04], [1.923, 7.693, -2.04], [0.0, 0.0, -0.68], [0.0, 3.846, -0.68], [3.846, 0.0, -0.68], [3.846, 3.846, -0.68], [0.0, 1.923, 0.68], [0.0, 5.77, 0.68], [3.846, 1.923, 0.68], [3.846, 5.77, 0.68], [1.923, 5.77, 2.04], [1.923, 1.923, 2.04], [5.77, 5.77, 2.04], [5.77, 1.923, 2.04], [1.923, 7.693, 3.4], [1.923, 3.846, 3.4], [5.77, 7.693, 3.4], [5.77, 3.846, 3.4], [3.846, 3.846, 4.76], [3.846, 0.0, 4.76], [0.0, 3.846, 4.76], [0.0, 0.0, 4.76], [3.846, 5.785, 6.095], [3.844, 1.885, 6.212], [7.693, 5.786, 6.096], [7.694, 1.889, 6.211], [1.923, 6.224, 7.374], [5.768, 6.228, 7.37], [1.92, 0.968, 7.432], [5.771, 0.971, 7.429], [3.851, 2.478, 9.023], [-0.007, 2.475, 9.022], [1.923, 4.768, 9.288], [5.766, 4.773, 9.288], [5.765, 0.628, 9.764], [1.923, 0.639, 9.767], [3.847, 4.598, 10.702], [-0.005, 4.595, 10.699], [3.848, 0.602, 10.986], [-0.006, 0.6, 10.981], [5.764, 6.43, 11.854], [5.763, 2.513, 12.073], [1.924, 6.448, 11.846], [1.926, 2.497, 12.057], [3.812, 4.493, 13.076], [7.723, 4.494, 13.071], [3.829, 0.64, 13.284], [7.709, 0.639, 13.275], [1.921, 0.679, 14.909], [1.919, 4.527, 14.702], [3.849, 6.397, 15.308], [-0.006, 6.399, 15.28], [-0.008, 2.637, 15.253], [3.851, 2.64, 15.273], [5.769, 4.532, 14.594], [5.77, 0.674, 14.87], [5.76, 2.606, 17.251], [5.758, 6.423, 17.273], [1.93, 2.606, 17.246], [1.932, 6.416, 17.27], [7.692, 0.673, 17.267], [7.694, 4.511, 17.281], [3.844, 0.675, 17.323], [3.845, 4.512, 17.344], [7.694, 2.583, 19.227], [7.693, 6.444, 19.229], [3.843, 2.582, 19.315], [3.843, 6.446, 19.321], [5.78, 0.664, 19.693], [5.782, 4.517, 19.709], [1.91, 0.663, 19.713], [1.909, 4.517, 19.722], [7.689, 0.668, 21.52], [7.69, 4.521, 21.516], [3.843, 0.672, 21.63], [3.843, 4.519, 21.622], [5.784, 2.599, 22.011], [5.783, 6.438, 22.024], [1.902, 2.6, 22.02], [1.904, 6.437, 22.033], [3.844, 2.597, 24.047], [3.844, 6.445, 24.053], [7.688, 2.595, 24.063], [7.689, 6.445, 24.071], [5.827, 0.673, 24.015], [5.826, 4.521, 24.019], [1.86, 0.673, 24.018], [1.861, 4.52, 24.026]]}}, {"contact_face": "(001)", "contact_strains_percent": [3.2, -2.5], "area_angstrom2": 103.6, "formula": "Ga52Si111Zr35", "electron_barrier_eV": 0.23, "hole_barrier_eV": 0.89, "interface_energy_J_per_m2": 1.05, "rough_electron_barriers_at_the_semiconductors_upper_and_lower_faces_from_the_field_in_its_middle_eV": [0.18, 0.28], "depth_of_the_deepest_atom_whose_bonding_differs_from_the_bulks_angstrom": 4.3, "k_mesh": [4, 2, 1], "largest_force_eV_per_angstrom": 0.093, "relaxation_settled": true, "thickest_mixed_layer_angstrom": 1.2, "contact_atoms": 87, "contact_atoms_over_3.6_angstrom_from_the_semiconductors": 60, "structure_from_the_learned_potential": {"lattice_angstrom": [[3.846, 7.693, 0.0], [-11.539, 3.846, 0.0], [0.378, 0.836, 36.265]], "species": ["Ga", "Ga", "Ga", "Ga", "Ga", "Ga", "Ga", "Ga", "Ga", "Ga", "Ga", "Ga", "Ga", "Ga", "Zr", "Zr", "Zr", "Zr", "Zr", "Zr", "Zr", "Zr", "Ga", "Ga", "Si", "Si", "Si", "Si", "Si", "Si", "Si", "Zr", "Si", "Si", "Si", "Si", "Si", "Si", "Si", "Si", "Si", "Si", "Si", "Si", "Si", "Si", "Si", "Si", "Si", "Si", "Si", "Si", "Si", "Si", "Si", "Si", "Si", "Si", "Si", "Si", "Si", "Si", "Si", "Si", "Si", "Si", "Si", "Si", "Si", "Si", "Si", "Si", "Si", "Si", "Si", "Si", "Si", "Si", "Si", "Si", "Si", "Si", "Si", "Si", "Si", "Si", "Si", "Si", "Si", "Si", "Si", "Si", "Si", "Si", "Si", "Si", "Si", "Si", "Si", "Si", "Si", "Si", "Si", "Si", "Si", "Si", "Si", "Si", "Si", "Si", "Si", "Si", "Si", "Si", "Si", "Si", "Si", "Si", "Si", "Si", "Si", "Si", "Si", "Si", "Si", "Si", "Si", "Si", "Si", "Si", "Zr", "Zr", "Si", "Si", "Si", "Si", "Si", "Si", "Ga", "Zr", "Ga", "Zr", "Ga", "Zr", "Zr", "Zr", "Zr", "Zr", "Zr", "Ga", "Ga", "Ga", "Ga", "Ga", "Ga", "Ga", "Ga", "Ga", "Ga", "Ga", "Ga", "Ga", "Ga", "Ga", "Ga", "Ga", "Zr", "Zr", "Zr", "Zr", "Zr", "Zr", "Zr", "Zr", "Ga", "Ga", "Ga", "Ga", "Ga", "Ga", "Ga", "Ga", "Ga", "Ga", "Ga", "Ga", "Ga", "Ga", "Ga", "Ga", "Zr", "Zr", "Zr", "Zr", "Zr", "Zr", "Zr", "Zr"], "cartesian_positions_angstrom": [[-8.29, 6.068, -14.005], [-3.241, 9.32, -14.004], [2.288, 6.415, -14.034], [-2.267, 5.129, -14.035], [-5.606, 4.28, -13.994], [-9.77, 3.421, -13.994], [-0.821, 8.184, -13.995], [0.829, 3.358, -13.991], [-4.55, 7.071, -13.939], [-6.976, 8.311, -13.934], [-0.663, 1.278, -13.948], [-3.176, 2.57, -13.948], [0.005, 5.77, -13.076], [-7.688, 3.853, -12.311], [-9.136, 8.42, -12.002], [-2.39, 6.974, -12.002], [1.186, 8.091, -12.017], [-1.177, 3.453, -12.013], [-6.138, 6.033, -11.871], [-5.385, 9.358, -11.876], [-5.496, 2.374, -11.819], [-9.885, 5.323, -11.817], [-3.743, 4.538, -11.693], [-7.783, 10.853, -11.69], [0.007, 5.779, -10.504], [-3.465, 2.348, -10.23], [-0.363, 1.505, -10.221], [-8.078, 6.62, -10.129], [-3.448, 8.776, -10.125], [-3.907, 6.459, -9.897], [-7.62, 8.937, -9.893], [-7.688, 3.849, -9.521], [-1.836, 5.815, -8.934], [1.846, 5.725, -8.928], [-9.876, 5.668, -8.914], [-5.492, 2.032, -8.914], [-5.611, 9.474, -8.88], [-5.913, 5.916, -8.882], [-1.919, 1.922, -8.623], [1.831, 3.795, -7.532], [-1.822, 7.745, -7.537], [-9.633, 3.768, -7.512], [-5.743, 3.931, -7.513], [-1.88, 3.94, -7.468], [1.881, 7.6, -7.463], [-5.766, 7.695, -7.38], [-0.016, -0.022, -6.138], [-0.003, 3.858, -6.088], [-7.689, 3.847, -6.137], [-7.757, 7.695, -6.138], [0.004, 7.683, -6.086], [-3.825, 3.87, -6.136], [-3.774, 7.692, -6.139], [0.0, 1.923, -4.76], [0.0, 5.77, -4.76], [-7.693, 5.77, -4.76], [-7.693, 9.616, -4.76], [-3.846, 1.923, -4.76], [-3.846, 5.77, -4.76], [-3.846, 9.616, -4.76], [-5.77, 9.616, -3.4], [-9.616, 5.77, -3.4], [-5.77, 1.923, -3.4], [-5.77, 5.77, -3.4], [1.923, 5.77, -3.4], [-1.923, 1.923, -3.4], [-1.923, 5.77, -3.4], [-9.616, 3.846, -2.04], [-9.616, 7.693, -2.04], [-5.77, 3.846, -2.04], [-5.77, 7.693, -2.04], [1.923, 7.693, -2.04], [-1.923, 3.846, -2.04], [-1.923, 7.693, -2.04], [-3.846, 7.693, -0.68], [-7.693, 3.846, -0.68], [0.0, 7.693, -0.68], [-3.846, 3.846, -0.68], [-7.693, 7.693, -0.68], [0.0, 0.0, -0.68], [0.0, 3.846, -0.68], [-3.846, 9.616, 0.68], [-7.693, 5.77, 0.68], [-3.846, 1.923, 0.68], [-3.846, 5.77, 0.68], [-7.693, 9.616, 0.68], [0.0, 1.923, 0.68], [0.0, 5.77, 0.68], [-1.923, 5.77, 2.04], [-5.77, 1.923, 2.04], [1.923, 5.77, 2.04], [-1.923, 1.923, 2.04], [-5.77, 5.77, 2.04], [-5.77, 9.616, 2.04], [-9.616, 5.77, 2.04], [-1.923, 7.693, 3.4], [-5.77, 3.846, 3.4], [1.923, 7.693, 3.4], [-1.923, 3.846, 3.4], [-5.77, 7.693, 3.4], [-9.616, 3.846, 3.4], [-9.616, 7.693, 3.4], [0.0, 3.846, 4.76], [0.0, 7.693, 4.76], [-7.693, 7.693, 4.76], [0.0, 0.0, 4.76], [-3.846, 3.846, 4.76], [-3.846, 7.693, 4.76], [-7.693, 3.846, 4.76], [0.069, 5.805, 6.113], [-3.868, 1.907, 6.092], [-7.697, 9.636, 6.102], [-0.122, 1.918, 6.147], [-3.824, 5.759, 6.152], [-3.93, 9.618, 6.133], [-7.66, 5.744, 6.107], [-5.801, 1.991, 7.376], [-9.648, 5.569, 7.333], [-1.824, 5.986, 7.468], [1.974, 5.852, 7.495], [-5.757, 5.707, 7.521], [-5.857, 9.543, 7.54], [-2.111, 1.74, 7.61], [-9.364, 7.593, 8.441], [-5.6, 3.76, 8.864], [-1.99, 7.905, 8.869], [-5.849, 7.576, 8.944], [-9.724, 3.766, 8.923], [-1.061, 4.615, 9.199], [2.003, 7.579, 9.147], [-0.058, 2.104, 9.251], [-3.612, 5.601, 9.569], [-2.665, 2.967, 9.779], [-7.629, 3.276, 9.844], [-0.096, 8.513, 10.043], [-3.996, 8.488, 10.11], [-7.904, 7.321, 10.191], [1.088, 4.344, 10.395], [-7.317, 11.394, 10.983], [-4.818, 3.276, 11.595], [0.398, 6.511, 11.851], [-5.838, 7.092, 11.854], [-7.327, 4.779, 11.904], [-1.154, 4.212, 11.902], [-2.012, 1.153, 11.882], [-2.06, 7.868, 11.926], [-9.834, 6.077, 12.02], [-4.848, 10.095, 12.106], [-8.615, 9.16, 12.108], [-3.518, 5.594, 12.285], [-6.523, 2.448, 13.909], [-5.448, 5.078, 13.949], [-0.308, 8.846, 13.949], [-2.854, 3.39, 13.979], [-0.341, 2.126, 13.993], [-7.979, 6.888, 14.004], [-1.48, 6.098, 14.011], [-9.278, 4.259, 14.023], [-4.107, 7.863, 14.004], [1.024, 4.396, 14.017], [-6.58, 9.108, 14.025], [2.332, 7.155, 14.046], [-3.472, 5.625, 16.032], [-7.323, 4.699, 16.039], [0.391, 6.597, 16.069], [-11.158, 3.738, 16.134], [-2.097, 7.98, 16.057], [-5.923, 7.017, 16.06], [-2.129, 1.276, 16.08], [-9.815, 6.095, 16.079], [-1.008, 4.252, 16.074], [-4.85, 3.28, 16.113], [-8.657, 9.075, 16.037], [-4.809, 10.035, 16.019], [-1.524, 6.114, 18.136], [-5.443, 5.175, 18.121], [2.278, 7.088, 18.136], [-9.166, 4.202, 18.114], [-0.323, 2.119, 18.142], [-0.321, 8.81, 18.148], [-7.98, 6.956, 18.118], [-4.167, 7.886, 18.13], [-6.654, 2.417, 18.133], [-6.603, 9.195, 18.121], [-2.767, 3.393, 18.149], [1.078, 4.401, 18.132], [-3.473, 5.619, 20.068], [-7.312, 4.686, 20.266], [0.383, 6.602, 20.148], [-11.147, 3.746, 20.049], [-2.13, 7.975, 20.22], [-5.93, 7.03, 20.216], [-2.128, 1.284, 20.23], [-9.767, 6.077, 20.145], [-0.956, 4.23, 20.229], [-4.859, 3.294, 20.143], [-8.645, 9.081, 20.223], [-4.847, 10.033, 20.226]]}, "structure_relaxed_in_r2scan": {"lattice_angstrom": [[3.846, 7.693, 0.0], [-11.539, 3.846, 0.0], [0.379, 0.813, 36.268]], "species": ["Ga", "Ga", "Ga", "Ga", "Ga", "Ga", "Ga", "Ga", "Ga", "Ga", "Ga", "Ga", "Ga", "Ga", "Zr", "Zr", "Zr", "Zr", "Zr", "Zr", "Zr", "Zr", "Ga", "Ga", "Si", "Si", "Si", "Si", "Si", "Si", "Si", "Zr", "Si", "Si", "Si", "Si", "Si", "Si", "Si", "Si", "Si", "Si", "Si", "Si", "Si", "Si", "Si", "Si", "Si", "Si", "Si", "Si", "Si", "Si", "Si", "Si", "Si", "Si", "Si", "Si", "Si", "Si", "Si", "Si", "Si", "Si", "Si", "Si", "Si", "Si", "Si", "Si", "Si", "Si", "Si", "Si", "Si", "Si", "Si", "Si", "Si", "Si", "Si", "Si", "Si", "Si", "Si", "Si", "Si", "Si", "Si", "Si", "Si", "Si", "Si", "Si", "Si", "Si", "Si", "Si", "Si", "Si", "Si", "Si", "Si", "Si", "Si", "Si", "Si", "Si", "Si", "Si", "Si", "Si", "Si", "Si", "Si", "Si", "Si", "Si", "Si", "Si", "Si", "Si", "Si", "Si", "Si", "Si", "Si", "Si", "Zr", "Zr", "Si", "Si", "Si", "Si", "Si", "Si", "Ga", "Zr", "Ga", "Zr", "Ga", "Zr", "Zr", "Zr", "Zr", "Zr", "Zr", "Ga", "Ga", "Ga", "Ga", "Ga", "Ga", "Ga", "Ga", "Ga", "Ga", "Ga", "Ga", "Ga", "Ga", "Ga", "Ga", "Ga", "Zr", "Zr", "Zr", "Zr", "Zr", "Zr", "Zr", "Zr", "Ga", "Ga", "Ga", "Ga", "Ga", "Ga", "Ga", "Ga", "Ga", "Ga", "Ga", "Ga", "Ga", "Ga", "Ga", "Ga", "Zr", "Zr", "Zr", "Zr", "Zr", "Zr", "Zr", "Zr"], "cartesian_positions_angstrom": [[-8.318, 6.092, -14.03], [-3.206, 9.277, -14.028], [2.193, 6.386, -14.084], [-2.172, 5.139, -14.081], [-5.628, 4.252, -13.998], [-9.738, 3.415, -13.997], [-0.788, 8.114, -14.021], [0.8, 3.412, -14.027], [-4.559, 7.071, -13.978], [-6.954, 8.291, -13.979], [-0.661, 1.282, -13.983], [-3.171, 2.554, -13.979], [0.012, 5.765, -12.785], [-7.688, 3.838, -12.293], [-9.073, 8.38, -12.026], [-2.443, 6.984, -12.013], [1.237, 8.088, -12.03], [-1.217, 3.443, -12.028], [-6.152, 5.999, -11.879], [-5.371, 9.365, -11.873], [-5.498, 2.334, -11.8], [-9.88, 5.345, -11.806], [-3.753, 4.525, -11.698], [-7.772, 10.844, -11.702], [0.001, 5.762, -10.376], [-3.394, 2.293, -10.264], [-0.438, 1.543, -10.26], [-8.051, 6.624, -10.112], [-3.472, 8.758, -10.1], [-3.924, 6.443, -9.889], [-7.626, 8.949, -9.884], [-7.69, 3.838, -9.512], [-1.86, 5.8, -8.903], [1.855, 5.742, -8.897], [-9.879, 5.663, -8.945], [-5.494, 2.029, -8.942], [-5.605, 9.473, -8.902], [-5.939, 5.911, -8.905], [-1.918, 1.921, -8.576], [1.838, 3.783, -7.542], [-1.839, 7.755, -7.543], [-9.658, 3.768, -7.513], [-5.73, 3.924, -7.51], [-1.888, 3.938, -7.424], [1.888, 7.6, -7.419], [-5.769, 7.69, -7.397], [-0.012, -0.025, -6.115], [0.009, 3.862, -6.081], [-7.694, 3.846, -6.161], [-7.757, 7.691, -6.138], [-0.011, 7.678, -6.08], [-3.834, 3.871, -6.117], [-3.783, 7.695, -6.138], [0.0, 1.923, -4.76], [0.0, 5.77, -4.76], [-7.693, 5.77, -4.76], [-7.693, 9.616, -4.76], [-3.846, 1.923, -4.76], [-3.846, 5.77, -4.76], [-3.846, 9.616, -4.76], [-5.77, 9.616, -3.4], [-9.616, 5.77, -3.4], [-5.77, 1.923, -3.4], [-5.77, 5.77, -3.4], [1.923, 5.77, -3.4], [-1.923, 1.923, -3.4], [-1.923, 5.77, -3.4], [-9.616, 3.846, -2.04], [-9.616, 7.693, -2.04], [-5.77, 3.846, -2.04], [-5.77, 7.693, -2.04], [1.923, 7.693, -2.04], [-1.923, 3.846, -2.04], [-1.923, 7.693, -2.04], [-3.846, 7.693, -0.68], [-7.693, 3.846, -0.68], [0.0, 7.693, -0.68], [-3.846, 3.846, -0.68], [-7.693, 7.693, -0.68], [0.0, 0.0, -0.68], [0.0, 3.846, -0.68], [-3.846, 9.616, 0.68], [-7.693, 5.77, 0.68], [-3.846, 1.923, 0.68], [-3.846, 5.77, 0.68], [-7.693, 9.616, 0.68], [0.0, 1.923, 0.68], [0.0, 5.77, 0.68], [-1.923, 5.77, 2.04], [-5.77, 1.923, 2.04], [1.923, 5.77, 2.04], [-1.923, 1.923, 2.04], [-5.77, 5.77, 2.04], [-5.77, 9.616, 2.04], [-9.616, 5.77, 2.04], [-1.923, 7.693, 3.4], [-5.77, 3.846, 3.4], [1.923, 7.693, 3.4], [-1.923, 3.846, 3.4], [-5.77, 7.693, 3.4], [-9.616, 3.846, 3.4], [-9.616, 7.693, 3.4], [0.0, 3.846, 4.76], [0.0, 7.693, 4.76], [-7.693, 7.693, 4.76], [0.0, 0.0, 4.76], [-3.846, 3.846, 4.76], [-3.846, 7.693, 4.76], [-7.693, 3.846, 4.76], [0.077, 5.813, 6.112], [-3.881, 1.912, 6.088], [-7.695, 9.633, 6.1], [-0.147, 1.924, 6.131], [-3.842, 5.745, 6.154], [-3.916, 9.617, 6.138], [-7.646, 5.747, 6.084], [-5.798, 1.992, 7.406], [-9.644, 5.583, 7.262], [-1.83, 5.968, 7.442], [1.978, 5.835, 7.501], [-5.775, 5.68, 7.525], [-5.847, 9.536, 7.534], [-2.164, 1.742, 7.649], [-9.36, 7.582, 8.442], [-5.648, 3.754, 8.92], [-2.022, 7.884, 8.879], [-5.844, 7.568, 8.945], [-9.742, 3.798, 8.873], [-1.056, 4.594, 9.172], [1.983, 7.584, 9.138], [-0.049, 2.086, 9.191], [-3.625, 5.563, 9.502], [-2.687, 2.964, 9.72], [-7.707, 3.322, 9.866], [-0.108, 8.536, 9.992], [-3.992, 8.508, 10.086], [-7.922, 7.363, 10.211], [1.121, 4.3, 10.418], [-7.296, 11.358, 10.932], [-4.764, 3.227, 11.64], [0.397, 6.454, 11.873], [-5.838, 7.025, 11.828], [-7.257, 4.646, 12.035], [-1.125, 4.134, 11.846], [-2.004, 1.071, 11.809], [-2.039, 7.832, 11.853], [-9.732, 5.977, 11.938], [-4.818, 9.982, 12.117], [-8.594, 9.162, 12.091], [-3.489, 5.561, 12.214], [-6.498, 2.373, 13.908], [-5.352, 5.044, 13.957], [-0.281, 8.758, 13.939], [-2.804, 3.295, 13.95], [-0.329, 2.104, 13.939], [-7.983, 6.865, 13.973], [-1.506, 6.053, 13.98], [-9.348, 4.162, 14.0], [-4.12, 7.819, 13.992], [1.059, 4.342, 13.983], [-6.572, 9.053, 14.025], [2.385, 7.143, 14.031], [-3.455, 5.594, 16.071], [-7.311, 4.646, 16.006], [0.403, 6.568, 16.026], [-11.151, 3.683, 16.126], [-2.095, 7.95, 16.044], [-5.936, 6.979, 16.036], [-2.124, 1.245, 16.078], [-9.815, 6.042, 16.03], [-0.972, 4.215, 16.034], [-4.816, 3.228, 16.072], [-8.639, 9.019, 16.032], [-4.781, 9.988, 16.018], [-1.492, 6.088, 18.104], [-5.436, 5.12, 18.096], [2.272, 7.035, 18.112], [-9.17, 4.17, 18.092], [-0.311, 2.089, 18.115], [-0.329, 8.813, 18.129], [-7.986, 6.893, 18.107], [-4.162, 7.845, 18.097], [-6.627, 2.384, 18.119], [-6.579, 9.118, 18.105], [-2.752, 3.367, 18.116], [1.107, 4.325, 18.11], [-3.465, 5.595, 20.029], [-7.307, 4.648, 20.224], [0.389, 6.574, 20.2], [-11.139, 3.7, 20.032], [-2.138, 7.943, 20.179], [-5.929, 6.991, 20.198], [-2.132, 1.259, 20.191], [-9.779, 6.033, 20.152], [-0.938, 4.198, 20.191], [-4.831, 3.266, 20.144], [-8.622, 9.043, 20.187], [-4.831, 9.991, 20.205]]}}, {"contact_face": "(130)", "contact_strains_percent": [4.2, -2.2], "area_angstrom2": 74.0, "formula": "Ga33Si76Zr22", "electron_barrier_eV": 0.42, "hole_barrier_eV": 0.7, "interface_energy_J_per_m2": 1.05, "k_mesh": [4, 4, 1], "largest_force_eV_per_angstrom": 0.095, "relaxation_settled": true, "thickest_mixed_layer_angstrom": 1.5, "contact_atoms": 55, "contact_atoms_over_3.6_angstrom_from_the_semiconductors": 30, "structure_from_the_learned_potential": {"lattice_angstrom": [[3.846, 7.693, 0.0], [-7.693, 3.846, 0.0], [4.253, -1.277, 34.079]], "species": ["Zr", "Ga", "Zr", "Ga", "Zr", "Zr", "Ga", "Ga", "Ga", "Ga", "Ga", "Ga", "Si", "Zr", "Zr", "Zr", "Ga", "Zr", "Zr", "Si", "Si", "Si", "Si", "Si", "Si", "Si", "Si", "Si", "Si", "Si", "Si", "Si", "Si", "Si", "Si", "Si", "Si", "Si", "Si", "Si", "Si", "Si", "Si", "Si", "Si", "Si", "Si", "Si", "Si", "Si", "Si", "Si", "Si", "Si", "Si", "Si", "Si", "Si", "Si", "Si", "Si", "Si", "Si", "Si", "Si", "Si", "Si", "Si", "Si", "Si", "Si", "Si", "Si", "Si", "Si", "Si", "Si", "Si", "Si", "Si", "Si", "Si", "Si", "Si", "Si", "Si", "Si", "Si", "Si", "Si", "Si", "Si", "Si", "Si", "Zr", "Ga", "Zr", "Ga", "Zr", "Zr", "Zr", "Ga", "Ga", "Ga", "Ga", "Ga", "Ga", "Zr", "Zr", "Zr", "Ga", "Ga", "Zr", "Ga", "Ga", "Ga", "Ga", "Ga", "Ga", "Zr", "Zr", "Ga", "Ga", "Zr", "Zr", "Ga", "Ga", "Ga", "Ga", "Ga", "Ga"], "cartesian_positions_angstrom": [[-2.696, 9.819, -14.236], [-2.4, 4.801, -14.318], [0.017, 3.517, -14.381], [-0.355, 8.462, -14.192], [2.02, 7.15, -14.305], [-4.97, 5.706, -13.921], [-4.272, 3.212, -12.938], [-2.826, 7.288, -12.993], [2.227, 4.469, -12.873], [0.326, 0.838, -12.794], [-1.976, 2.03, -12.781], [0.009, 5.93, -12.718], [-3.875, 10.036, -11.982], [-2.345, 4.959, -11.557], [-0.829, 8.449, -11.419], [0.187, 3.005, -11.104], [-4.428, 6.681, -10.759], [2.157, 7.712, -10.553], [-5.606, 3.936, -10.669], [-2.789, 2.567, -10.451], [-0.071, 5.927, -10.2], [-3.986, 9.032, -9.903], [-2.083, 5.772, -8.93], [-1.909, 9.482, -8.924], [-6.412, 5.841, -8.794], [1.742, 5.687, -8.726], [-1.188, 2.018, -8.675], [-5.796, 3.817, -7.612], [1.979, 7.714, -7.512], [-1.921, 7.642, -7.5], [-1.896, 3.911, -7.462], [-5.815, 7.637, -7.375], [0.014, 7.703, -6.152], [-3.868, 3.849, -6.176], [-3.829, 7.693, -6.109], [-7.66, 3.817, -6.139], [-0.034, 3.867, -6.048], [0.0, 9.616, -4.76], [-3.846, 5.77, -4.76], [-3.846, 9.616, -4.76], [0.0, 1.923, -4.76], [0.0, 5.77, -4.76], [1.923, 5.77, -3.4], [-1.923, 1.923, -3.4], [-1.923, 5.77, -3.4], [-1.923, 9.616, -3.4], [-5.77, 5.77, -3.4], [1.923, 7.693, -2.04], [-1.923, 3.846, -2.04], [-1.923, 7.693, -2.04], [-5.77, 3.846, -2.04], [-5.77, 7.693, -2.04], [-3.846, 7.693, -0.68], [-7.693, 3.846, -0.68], [0.0, 3.846, -0.68], [0.0, 7.693, -0.68], [-3.846, 3.846, -0.68], [-3.846, 9.616, 0.68], [0.0, 1.923, 0.68], [0.0, 5.77, 0.68], [0.0, 9.616, 0.68], [-3.846, 5.77, 0.68], [-1.923, 5.77, 2.04], [-1.923, 9.616, 2.04], [-5.77, 5.77, 2.04], [1.923, 5.77, 2.04], [-1.923, 1.923, 2.04], [-1.923, 7.693, 3.4], [-5.77, 3.846, 3.4], [-5.77, 7.693, 3.4], [1.923, 7.693, 3.4], [-1.923, 3.846, 3.4], [0.0, 3.846, 4.76], [0.0, 7.693, 4.76], [-3.846, 3.846, 4.76], [-3.846, 7.693, 4.76], [-3.846, 11.539, 4.76], [0.036, 5.769, 6.153], [-0.036, 9.615, 6.18], [-3.841, 5.741, 6.053], [-3.854, 9.654, 6.148], [-0.0, 1.918, 6.092], [-1.943, 5.747, 7.401], [-5.752, 5.775, 7.416], [-1.895, 1.952, 7.465], [1.962, 5.787, 7.585], [-1.992, 9.717, 7.597], [-2.598, 7.666, 8.629], [-5.086, 7.591, 8.733], [-1.746, 3.863, 8.805], [1.876, 7.804, 8.886], [-5.802, 4.048, 8.991], [-3.696, 3.7, 10.087], [-0.921, 7.096, 10.251], [2.012, 5.683, 10.529], [-0.091, 0.328, 10.635], [-2.083, 9.681, 10.765], [0.98, 2.975, 10.772], [-3.815, 6.54, 10.992], [0.917, 8.856, 11.31], [-1.217, 4.662, 11.364], [-3.561, 3.664, 12.552], [-5.852, 4.859, 12.581], [-1.554, 7.472, 12.644], [-3.874, 8.667, 12.673], [-0.751, 2.262, 12.658], [0.793, 6.332, 12.805], [3.269, 7.371, 13.661], [1.421, 3.736, 13.717], [-1.56, 9.972, 14.19], [0.897, 8.754, 14.058], [-1.083, 4.804, 14.105], [-3.543, 6.008, 14.21], [-5.968, 4.881, 15.26], [-3.946, 8.717, 15.352], [-3.215, 3.524, 15.598], [-1.308, 7.368, 15.469], [-0.584, 2.206, 15.513], [1.356, 6.049, 15.531], [0.898, 8.643, 16.789], [-1.007, 4.849, 16.843], [-1.511, 9.9, 16.968], [-3.424, 6.075, 16.949], [3.762, 7.297, 17.06], [1.816, 3.385, 16.994], [-0.491, 2.249, 18.234], [1.37, 6.005, 18.286], [-5.567, 4.685, 18.404], [-3.667, 8.586, 18.293], [-2.984, 3.406, 18.498], [-0.969, 7.163, 18.538]]}, "structure_relaxed_in_r2scan": {"lattice_angstrom": [[3.846, 7.693, 0.0], [-7.693, 3.846, 0.0], [4.255, -1.275, 34.11]], "species": ["Zr", "Ga", "Zr", "Ga", "Zr", "Zr", "Ga", "Ga", "Ga", "Ga", "Ga", "Ga", "Si", "Zr", "Zr", "Zr", "Ga", "Zr", "Zr", "Si", "Si", "Si", "Si", "Si", "Si", "Si", "Si", "Si", "Si", "Si", "Si", "Si", "Si", "Si", "Si", "Si", "Si", "Si", "Si", "Si", "Si", "Si", "Si", "Si", "Si", "Si", "Si", "Si", "Si", "Si", "Si", "Si", "Si", "Si", "Si", "Si", "Si", "Si", "Si", "Si", "Si", "Si", "Si", "Si", "Si", "Si", "Si", "Si", "Si", "Si", "Si", "Si", "Si", "Si", "Si", "Si", "Si", "Si", "Si", "Si", "Si", "Si", "Si", "Si", "Si", "Si", "Si", "Si", "Si", "Si", "Si", "Si", "Si", "Si", "Zr", "Ga", "Zr", "Ga", "Zr", "Zr", "Zr", "Ga", "Ga", "Ga", "Ga", "Ga", "Ga", "Zr", "Zr", "Zr", "Ga", "Ga", "Zr", "Ga", "Ga", "Ga", "Ga", "Ga", "Ga", "Zr", "Zr", "Ga", "Ga", "Zr", "Zr", "Ga", "Ga", "Ga", "Ga", "Ga", "Ga"], "cartesian_positions_angstrom": [[-2.714, 9.803, -14.219], [-2.404, 4.798, -14.296], [0.016, 3.544, -14.393], [-0.386, 8.468, -14.247], [1.97, 7.172, -14.303], [-4.971, 5.742, -13.917], [-4.308, 3.241, -12.929], [-2.802, 7.309, -12.986], [2.226, 4.486, -12.89], [0.301, 0.895, -12.835], [-1.998, 2.059, -12.77], [-0.02, 5.909, -12.702], [-3.971, 10.135, -12.005], [-2.386, 4.986, -11.519], [-0.718, 8.444, -11.478], [0.199, 3.046, -11.106], [-4.527, 6.68, -10.838], [2.141, 7.739, -10.517], [-5.699, 3.938, -10.712], [-2.739, 2.598, -10.458], [-0.083, 5.934, -10.188], [-3.986, 9.024, -9.954], [-2.049, 5.749, -8.892], [-1.89, 9.453, -8.97], [-6.439, 5.852, -8.786], [1.755, 5.655, -8.745], [-1.179, 2.018, -8.651], [-5.799, 3.796, -7.63], [1.971, 7.7, -7.51], [-1.922, 7.643, -7.501], [-1.902, 3.897, -7.44], [-5.807, 7.625, -7.365], [0.014, 7.702, -6.154], [-3.882, 3.844, -6.171], [-3.822, 7.696, -6.104], [-7.66, 3.816, -6.147], [-0.03, 3.861, -6.041], [0.0, 9.616, -4.76], [-3.846, 5.77, -4.76], [-3.846, 9.616, -4.76], [0.0, 1.923, -4.76], [0.0, 5.77, -4.76], [1.923, 5.77, -3.4], [-1.923, 1.923, -3.4], [-1.923, 5.77, -3.4], [-1.923, 9.616, -3.4], [-5.77, 5.77, -3.4], [1.923, 7.693, -2.04], [-1.923, 3.846, -2.04], [-1.923, 7.693, -2.04], [-5.77, 3.846, -2.04], [-5.77, 7.693, -2.04], [-3.846, 7.693, -0.68], [-7.693, 3.846, -0.68], [0.0, 3.846, -0.68], [0.0, 7.693, -0.68], [-3.846, 3.846, -0.68], [-3.846, 9.616, 0.68], [0.0, 1.923, 0.68], [0.0, 5.77, 0.68], [0.0, 9.616, 0.68], [-3.846, 5.77, 0.68], [-1.923, 5.77, 2.04], [-1.923, 9.616, 2.04], [-5.77, 5.77, 2.04], [1.923, 5.77, 2.04], [-1.923, 1.923, 2.04], [-1.923, 7.693, 3.4], [-5.77, 3.846, 3.4], [-5.77, 7.693, 3.4], [1.923, 7.693, 3.4], [-1.923, 3.846, 3.4], [0.0, 3.846, 4.76], [0.0, 7.693, 4.76], [-3.846, 3.846, 4.76], [-3.846, 7.693, 4.76], [-3.846, 11.539, 4.76], [0.037, 5.772, 6.153], [-0.011, 9.611, 6.166], [-3.846, 5.743, 6.057], [-3.858, 9.652, 6.134], [0.008, 1.918, 6.096], [-1.947, 5.768, 7.4], [-5.748, 5.771, 7.441], [-1.88, 1.963, 7.474], [1.967, 5.802, 7.594], [-1.976, 9.714, 7.533], [-2.607, 7.689, 8.626], [-5.058, 7.595, 8.741], [-1.736, 3.888, 8.796], [1.88, 7.827, 8.928], [-5.77, 3.976, 8.941], [-3.671, 3.694, 10.101], [-1.017, 7.104, 10.309], [2.104, 5.679, 10.586], [-0.064, 0.408, 10.626], [-2.102, 9.733, 10.824], [0.983, 2.995, 10.8], [-3.826, 6.514, 11.012], [0.905, 8.818, 11.341], [-1.194, 4.656, 11.357], [-3.519, 3.653, 12.565], [-5.836, 4.873, 12.595], [-1.564, 7.492, 12.668], [-3.87, 8.657, 12.706], [-0.747, 2.269, 12.688], [0.783, 6.322, 12.829], [3.256, 7.376, 13.645], [1.416, 3.746, 13.728], [-1.552, 9.998, 14.201], [0.895, 8.782, 14.089], [-1.133, 4.748, 14.112], [-3.55, 6.022, 14.222], [-5.957, 4.898, 15.295], [-3.97, 8.743, 15.344], [-3.248, 3.541, 15.64], [-1.323, 7.387, 15.508], [-0.574, 2.21, 15.531], [1.352, 6.064, 15.532], [0.901, 8.662, 16.82], [-1.004, 4.855, 16.856], [-1.534, 9.874, 16.974], [-3.428, 6.095, 16.962], [3.744, 7.306, 17.067], [1.808, 3.413, 17.036], [-0.509, 2.259, 18.272], [1.35, 6.024, 18.31], [-5.562, 4.686, 18.392], [-3.691, 8.606, 18.32], [-2.962, 3.407, 18.55], [-0.99, 7.193, 18.535]]}}, {"contact_face": "(001)", "contact_strains_percent": [1.8, -5.8], "area_angstrom2": 74.0, "formula": "Ga37Si83Zr27", "electron_barrier_eV": 0.37, "hole_barrier_eV": 0.75, "interface_energy_J_per_m2": 0.95, "rough_electron_barriers_at_the_semiconductors_upper_and_lower_faces_from_the_field_in_its_middle_eV": [0.44, 0.29], "depth_of_the_deepest_atom_whose_bonding_differs_from_the_bulks_angstrom": 4.4, "k_mesh": [4, 4, 1], "largest_force_eV_per_angstrom": 0.069, "relaxation_settled": true, "thickest_mixed_layer_angstrom": 2.8, "contact_atoms": 64, "contact_atoms_over_3.6_angstrom_from_the_semiconductors": 38, "structure_from_the_learned_potential": {"lattice_angstrom": [[3.846, 7.693, 0.0], [-7.693, 3.846, 0.0], [2.305, 2.67, 37.136]], "species": ["Ga", "Ga", "Ga", "Ga", "Ga", "Ga", "Ga", "Ga", "Ga", "Si", "Zr", "Zr", "Zr", "Zr", "Zr", "Ga", "Zr", "Si", "Si", "Si", "Zr", "Si", "Si", "Si", "Zr", "Si", "Si", "Si", "Si", "Si", "Si", "Si", "Si", "Si", "Si", "Si", "Si", "Si", "Si", "Si", "Si", "Si", "Si", "Si", "Si", "Si", "Si", "Si", "Si", "Si", "Si", "Si", "Si", "Si", "Si", "Si", "Si", "Si", "Si", "Si", "Si", "Si", "Si", "Si", "Si", "Si", "Si", "Si", "Si", "Si", "Si", "Si", "Si", "Si", "Si", "Si", "Si", "Si", "Si", "Si", "Si", "Si", "Si", "Si", "Si", "Si", "Si", "Si", "Si", "Si", "Si", "Si", "Si", "Si", "Si", "Zr", "Si", "Si", "Si", "Si", "Si", "Si", "Ga", "Ga", "Zr", "Zr", "Zr", "Zr", "Zr", "Zr", "Ga", "Ga", "Ga", "Ga", "Ga", "Ga", "Ga", "Ga", "Ga", "Ga", "Zr", "Zr", "Zr", "Zr", "Zr", "Zr", "Ga", "Ga", "Ga", "Ga", "Ga", "Ga", "Ga", "Ga", "Ga", "Ga", "Ga", "Ga", "Zr", "Zr", "Zr", "Zr", "Zr", "Zr", "Ga", "Ga", "Ga"], "cartesian_positions_angstrom": [[-3.47, 7.953, -15.002], [-4.834, 5.23, -14.978], [0.177, 2.769, -14.978], [-2.345, 10.575, -14.933], [1.463, 5.472, -14.927], [2.817, 7.812, -14.909], [0.226, 9.11, -14.907], [-2.346, 4.126, -14.888], [-0.995, 6.508, -14.865], [-5.505, 7.381, -13.286], [-4.119, 9.653, -12.92], [-6.746, 5.022, -12.857], [-3.118, 6.202, -12.878], [-4.241, 3.126, -12.828], [-0.278, 4.469, -12.788], [-1.709, 2.154, -12.77], [0.717, 7.461, -12.655], [-1.759, 8.501, -12.501], [2.968, 7.668, -11.102], [-4.741, 4.951, -10.905], [-5.687, 7.592, -10.63], [-0.04, 9.362, -10.45], [0.076, 5.908, -10.402], [-0.167, 2.083, -10.384], [-2.222, 4.05, -10.411], [-3.194, 6.744, -10.28], [-3.803, 9.522, -10.175], [-1.845, 9.548, -8.91], [-2.038, 1.823, -8.932], [-6.003, 5.614, -8.873], [1.923, 5.789, -8.839], [-1.635, 5.965, -8.714], [-5.773, 7.637, -7.536], [-1.944, 3.85, -7.54], [-5.768, 3.754, -7.511], [1.929, 7.682, -7.464], [-1.878, 7.796, -7.361], [0.042, 7.712, -6.066], [-3.85, 3.86, -6.142], [-3.866, 7.682, -6.127], [-7.674, 3.838, -6.123], [-0.011, 3.832, -6.166], [0.0, 9.616, -4.76], [-3.846, 5.77, -4.76], [-3.846, 9.616, -4.76], [0.0, 1.923, -4.76], [0.0, 5.77, -4.76], [1.923, 5.77, -3.4], [-1.923, 1.923, -3.4], [-1.923, 5.77, -3.4], [-1.923, 9.616, -3.4], [-5.77, 5.77, -3.4], [1.923, 7.693, -2.04], [-1.923, 3.846, -2.04], [-1.923, 7.693, -2.04], [-5.77, 3.846, -2.04], [-5.77, 7.693, -2.04], [-3.846, 7.693, -0.68], [-7.693, 3.846, -0.68], [0.0, 3.846, -0.68], [0.0, 7.693, -0.68], [-3.846, 3.846, -0.68], [-3.846, 9.616, 0.68], [0.0, 1.923, 0.68], [0.0, 5.77, 0.68], [0.0, 9.616, 0.68], [-3.846, 5.77, 0.68], [-1.923, 5.77, 2.04], [-1.923, 9.616, 2.04], [-5.77, 5.77, 2.04], [1.923, 5.77, 2.04], [-1.923, 1.923, 2.04], [-1.923, 7.693, 3.4], [-5.77, 3.846, 3.4], [-5.77, 7.693, 3.4], [1.923, 7.693, 3.4], [-1.923, 3.846, 3.4], [0.0, 3.846, 4.76], [0.0, 7.693, 4.76], [-3.846, 3.846, 4.76], [-3.846, 7.693, 4.76], [-3.846, 11.539, 4.76], [-0.004, 5.768, 6.132], [-0.037, 9.621, 6.169], [-3.714, 5.757, 6.145], [-3.722, 9.611, 6.06], [-0.105, 1.931, 6.096], [2.024, 5.842, 7.257], [-5.803, 5.848, 7.258], [-1.968, 2.01, 7.521], [-1.953, 9.528, 7.597], [-1.329, 5.88, 8.116], [1.87, 7.663, 8.682], [-5.822, 3.889, 8.741], [-5.308, 7.88, 8.608], [-3.822, 5.701, 8.98], [-1.65, 3.731, 9.164], [-2.26, 7.957, 9.469], [1.089, 2.697, 9.889], [-0.022, 6.97, 9.84], [-0.092, 0.496, 9.901], [-3.73, 3.237, 10.114], [0.662, 4.816, 11.433], [-3.195, 9.956, 11.345], [-1.922, 5.77, 11.615], [-4.483, 7.586, 11.446], [-5.62, 4.607, 11.645], [-0.812, 2.501, 11.692], [1.99, 7.186, 11.691], [-0.729, 8.865, 11.714], [-3.244, 3.502, 12.529], [2.595, 5.374, 13.701], [-2.558, 7.889, 13.719], [-0.089, 6.8, 13.734], [1.315, 2.794, 13.74], [-0.021, 0.442, 13.755], [-3.928, 5.663, 13.771], [-1.069, 4.245, 13.834], [-2.527, 1.403, 13.809], [-5.404, 2.811, 13.818], [-1.88, 5.91, 15.897], [1.964, 7.165, 15.834], [-5.738, 4.63, 15.902], [-0.715, 2.41, 15.904], [-4.558, 7.548, 15.904], [-0.731, 8.814, 15.88], [0.638, 4.797, 15.952], [-3.235, 9.927, 15.962], [-3.228, 3.517, 15.864], [-1.303, 4.166, 17.992], [2.541, 5.456, 17.993], [-5.137, 2.874, 17.988], [-0.063, 0.399, 17.99], [-3.891, 5.535, 17.991], [-0.047, 6.821, 17.989], [-2.54, 7.904, 18.005], [-2.557, 1.483, 17.974], [1.296, 2.78, 18.0], [-1.876, 5.888, 20.114], [1.956, 7.182, 20.096], [-5.724, 4.63, 20.086], [-0.728, 2.403, 20.081], [-4.563, 7.549, 20.092], [-0.703, 8.819, 20.099], [0.616, 4.787, 20.1], [-3.215, 9.934, 20.073], [-3.216, 3.517, 20.029]]}, "structure_relaxed_in_r2scan": {"lattice_angstrom": [[3.846, 7.693, 0.0], [-7.693, 3.846, 0.0], [2.318, 2.684, 37.118]], "species": ["Ga", "Ga", "Ga", "Ga", "Ga", "Ga", "Ga", "Ga", "Ga", "Si", "Zr", "Zr", "Zr", "Zr", "Zr", "Ga", "Zr", "Si", "Si", "Si", "Zr", "Si", "Si", "Si", "Zr", "Si", "Si", "Si", "Si", "Si", "Si", "Si", "Si", "Si", "Si", "Si", "Si", "Si", "Si", "Si", "Si", "Si", "Si", "Si", "Si", "Si", "Si", "Si", "Si", "Si", "Si", "Si", "Si", "Si", "Si", "Si", "Si", "Si", "Si", "Si", "Si", "Si", "Si", "Si", "Si", "Si", "Si", "Si", "Si", "Si", "Si", "Si", "Si", "Si", "Si", "Si", "Si", "Si", "Si", "Si", "Si", "Si", "Si", "Si", "Si", "Si", "Si", "Si", "Si", "Si", "Si", "Si", "Si", "Si", "Si", "Zr", "Si", "Si", "Si", "Si", "Si", "Si", "Ga", "Ga", "Zr", "Zr", "Zr", "Zr", "Zr", "Zr", "Ga", "Ga", "Ga", "Ga", "Ga", "Ga", "Ga", "Ga", "Ga", "Ga", "Zr", "Zr", "Zr", "Zr", "Zr", "Zr", "Ga", "Ga", "Ga", "Ga", "Ga", "Ga", "Ga", "Ga", "Ga", "Ga", "Ga", "Ga", "Zr", "Zr", "Zr", "Zr", "Zr", "Zr", "Ga", "Ga", "Ga"], "cartesian_positions_angstrom": [[-3.457, 7.951, -14.966], [-4.848, 5.183, -14.947], [0.142, 2.774, -14.958], [-2.403, 10.582, -14.902], [1.445, 5.464, -14.9], [2.793, 7.823, -14.897], [0.153, 9.116, -14.904], [-2.367, 4.115, -14.88], [-1.016, 6.457, -14.862], [-5.511, 7.36, -13.276], [-4.171, 9.64, -12.872], [-6.784, 5.024, -12.814], [-3.147, 6.152, -12.851], [-4.292, 3.128, -12.799], [-0.266, 4.458, -12.745], [-1.749, 2.174, -12.842], [0.695, 7.474, -12.673], [-1.79, 8.483, -12.587], [2.93, 7.67, -11.088], [-4.747, 4.918, -10.838], [-5.653, 7.561, -10.595], [-0.012, 9.336, -10.469], [0.116, 5.88, -10.42], [-0.165, 2.097, -10.378], [-2.239, 4.062, -10.438], [-3.18, 6.68, -10.272], [-3.819, 9.538, -10.157], [-1.826, 9.557, -8.939], [-2.034, 1.821, -8.941], [-6.01, 5.651, -8.819], [1.915, 5.813, -8.837], [-1.579, 5.927, -8.702], [-5.767, 7.657, -7.516], [-1.95, 3.833, -7.537], [-5.764, 3.753, -7.512], [1.922, 7.693, -7.446], [-1.878, 7.796, -7.392], [0.026, 7.712, -6.068], [-3.845, 3.86, -6.14], [-3.856, 7.686, -6.128], [-7.674, 3.837, -6.125], [-0.014, 3.83, -6.163], [0.0, 9.616, -4.76], [-3.846, 5.77, -4.76], [-3.846, 9.616, -4.76], [0.0, 1.923, -4.76], [0.0, 5.77, -4.76], [1.923, 5.77, -3.4], [-1.923, 1.923, -3.4], [-1.923, 5.77, -3.4], [-1.923, 9.616, -3.4], [-5.77, 5.77, -3.4], [1.923, 7.693, -2.04], [-1.923, 3.846, -2.04], [-1.923, 7.693, -2.04], [-5.77, 3.846, -2.04], [-5.77, 7.693, -2.04], [-3.846, 7.693, -0.68], [-7.693, 3.846, -0.68], [0.0, 3.846, -0.68], [0.0, 7.693, -0.68], [-3.846, 3.846, -0.68], [-3.846, 9.616, 0.68], [0.0, 1.923, 0.68], [0.0, 5.77, 0.68], [0.0, 9.616, 0.68], [-3.846, 5.77, 0.68], [-1.923, 5.77, 2.04], [-1.923, 9.616, 2.04], [-5.77, 5.77, 2.04], [1.923, 5.77, 2.04], [-1.923, 1.923, 2.04], [-1.923, 7.693, 3.4], [-5.77, 3.846, 3.4], [-5.77, 7.693, 3.4], [1.923, 7.693, 3.4], [-1.923, 3.846, 3.4], [0.0, 3.846, 4.76], [0.0, 7.693, 4.76], [-3.846, 3.846, 4.76], [-3.846, 7.693, 4.76], [-3.846, 11.539, 4.76], [0.013, 5.772, 6.127], [-0.032, 9.62, 6.186], [-3.693, 5.756, 6.107], [-3.706, 9.614, 6.055], [-0.098, 1.926, 6.096], [2.04, 5.827, 7.243], [-5.764, 5.858, 7.188], [-1.952, 1.99, 7.545], [-1.958, 9.551, 7.623], [-1.258, 5.867, 8.15], [1.925, 7.624, 8.69], [-5.85, 3.954, 8.719], [-5.354, 7.852, 8.599], [-3.778, 5.704, 8.925], [-1.658, 3.684, 9.209], [-2.204, 7.925, 9.452], [0.954, 2.843, 9.91], [0.018, 6.938, 9.87], [-0.087, 0.522, 9.96], [-3.825, 3.232, 10.038], [0.662, 4.845, 11.642], [-3.226, 9.935, 11.454], [-1.938, 5.818, 11.604], [-4.518, 7.557, 11.461], [-5.646, 4.619, 11.626], [-0.793, 2.505, 11.759], [1.987, 7.218, 11.715], [-0.738, 8.854, 11.689], [-3.25, 3.519, 12.426], [2.608, 5.398, 13.734], [-2.574, 7.9, 13.72], [-0.097, 6.842, 13.755], [1.315, 2.791, 13.76], [-0.031, 0.459, 13.779], [-3.932, 5.641, 13.774], [-1.122, 4.277, 13.851], [-2.547, 1.431, 13.814], [-5.377, 2.83, 13.811], [-1.886, 5.934, 15.899], [1.966, 7.183, 15.857], [-5.751, 4.641, 15.898], [-0.72, 2.422, 15.884], [-4.567, 7.553, 15.9], [-0.733, 8.826, 15.885], [0.628, 4.812, 15.969], [-3.238, 9.935, 15.977], [-3.234, 3.531, 15.862], [-1.312, 4.159, 17.982], [2.53, 5.451, 18.0], [-5.142, 2.881, 17.994], [-0.073, 0.43, 17.995], [-3.902, 5.56, 17.982], [-0.059, 6.846, 17.986], [-2.548, 7.893, 18.011], [-2.551, 1.485, 17.972], [1.285, 2.78, 17.999], [-1.892, 5.89, 20.095], [1.949, 7.191, 20.079], [-5.737, 4.65, 20.088], [-0.746, 2.409, 20.105], [-4.566, 7.55, 20.092], [-0.708, 8.815, 20.11], [0.604, 4.793, 20.077], [-3.217, 9.941, 20.08], [-3.234, 3.522, 20.01]]}}], "notes_on_the_results": {"notes": ["at electron barriers under 0.11 eV the Fermi level is inside r²SCAN's own conduction band, whose electrons may hold the barrier up", "in 2 of its 4 cells the two crystals have mixed, so the interface isn't abrupt: the barrier there is that of the mixed layer found, and not of the contact's own crystal and face, and the interface energy includes the heat of that reaction, as far as this thin cell and short search let it go", "the search could add or remove atoms at the chemical potentials given, as if from a reservoir, and the interface energy includes what that gained; had the two crystals been their only source, with pure elements left over, the same cells would give 1.65 J/m², or less if those elements reacted in turn"]}, "run_times": ["structure search with the learned potential PET-MAD, 6 runs (130 to 198 atoms): 709 to 997 s each on 16 vCPUs (AMD EPYC, Intel Xeon).", "r²SCAN relaxation in our DFT code, 4 runs (130 to 198 atoms): 92 to 308 s each on 16 vCPUs (AMD EPYC).", "r²SCAN single point in our DFT code (130 atoms): 431 s on 16 vCPUs (AMD EPYC).", "r²SCAN single point in our DFT code, 3 runs (131 to 198 atoms): 109 to 428 s each on 16 vCPUs (AMD EPYC, Intel Xeon)."]}